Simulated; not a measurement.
{"formula": "FeNi2AuN", "space_group": "P4/mmm", "property": "optical response and colour of a metal", "method": {"name": "r²SCAN", "program": "dft", "known_error": "In our tests on 21 metals, its reflectance near 633 nm missed the measured one by 4 percentage points in the median, but by 19 to 28 in copper, TiN and AuAl₂, and in an earlier test by 38 in VN."}, "notes": ["The spectrum is that of independent particles, without local fields or spin–orbit coupling. The free electrons' damping isn't calculated, but taken as 0.1 eV. The transitions between bands are smeared by 0.1 eV, and their lifetimes, which would smooth peaks and dips, are left out.", "A reflectance is a flat surface's at normal incidence, and the colour is that of its mirror reflection in daylight. They and ε are means over polarisations. The film is free-standing and has that mean ε, and the sunlight is AM1.5G. The sphere is far smaller than the wavelength, and a value for a range is a mean over photon energy.", "r²SCAN puts the filled d bands of Au too high, so any transitions from them begin too low, in a true metal by some tenths of an eV. These are the figures of the magnetic order that is given, and can change much with that order. The plasma energy and colour can be far off if the moments are false.", "The lowest plasmon is taken as the first energy at which ε₁ rises through zero with an ε₂ under 2, or under 5 if that zero is sharp. The strongest peak of energy loss can lie far higher. Over 8 eV ε₁ often grazes zero, so the plasmon can be many eV wide, and another zero could have counted. Its energy hasn't been tested against measurement.", "The remaining notes are on the crystal's structure and ground state.", "r²SCAN can give a metal moments that are too large, or that the real one lacks, and can choose the wrong order."], "structure": {"cell": {"a": 3.832, "c": 3.855}, "sites": [["Fe", "1a", 0, 0, 0], ["Ni", "2e", 0, 0.5, 0.5], ["Au", "1c", 0.5, 0.5, 0], ["N", "1b", 0, 0, 0.5]], "relaxed_in": "r²SCAN", "starting_structure": "a calculated one from the Alexandria database"}, "values": {"unscreened_plasma_energy_of_free_electrons_eV": 3.18, "least_unscreened_plasma_energy_over_polarisations_eV": 2.55, "polarisation_of_plasmon_and_onset": "across c", "lowest_plasmon_eV": 14.87, "interband_onset_eV": null, "reflectance_percent": {"450 nm": 45, "550 nm": 46, "633 nm": 50, "650 nm": 51}, "permittivity_at_633_nm": {"ε1": 0.63, "ε2": 17}, "interband_ε2": {"0.5 eV": 38, "0.75 eV": 39, "1 eV": 28, "1.25 eV": 27, "1.5 eV": 24, "2 eV": 16, "3 eV": 12, "5 eV": 9.4}, "colour_CIELAB": {"L*": 74, "a*": 2, "b*": 2, "C*": 3}, "sunlight_absorbed_by_an_opaque_piece_percent": 47, "daylight_through_a_10_nm_film_percent": 30, "width_of_hyperbolic_range_eV": 0.0, "absorption_of_a_small_sphere_in_water_um2_per_um3": {"400 to 700 nm": 16, "700 to 1350 nm": 5.4}, "mean_interband_ε2_from_800_to_2500_nm": 30}, "ground_state": {"method": "r²SCAN", "program": "dft", "energy_above_hull_meV_per_atom": 0, "magnetic_order": "antiferromagnetic"}, "notes_on_the_results": {"notes": ["The free electrons' plasma energy is 3.18 eV (3.5 across c and 2.5 along c). The plasmon is given for light polarised across c, where the crystal conducts best. That polarisation's ε₁ first rises through zero at 0.58 eV, but with an ε₂ of 43 that is too damped to count as a plasmon. The lowest zero that is sharp, or has little loss, is the plasmon at 14.87 eV.", "For light polarised across c, the ε₂ of the transitions between bands is already over 1 at 0.3 eV, the lowest energy that is looked at, so no onset is given. A clear window, in which it stays under 1 just above the plasmon, is looked for only where the plasmon lies under 5 eV.", "At 633 nm, by axis, ε is −0.97 + 17i across c and 3.8 + 15i along c. Depending on the polarisation, it reflects 52% across c and 46% along c, a contrast of 7 points by the unrounded values.", "The absorption of a small sphere of it in water has no strong, clear peak between 0.5 and 5 eV, but rises to 55 μm² per μm³ by 5 eV. The sphere's plasmon needs ε₁ near −3.5 and a small ε₂.", "From 1.69 eV to 2.06 eV, ε₁ is negative for one polarisation and positive for another, and that is the widest of several such stretches. But to count as hyperbolic it has to be larger in size than ε₂ in both, and no such range is 0.05 eV wide. Within that stretch it comes nearest at 1.84 eV, where ε is −1.4 + 19i across c and 1.6 + 16i along c."]}, "run_times": {"this_property": ["r²SCAN single point with independent-particle optics (10 atoms, 810 k-points, 405-point k-mesh for the optics, 145 bands, k·p interpolation between the k-points, spin-polarised): 3.0 min on 4 vCPUs (AMD EPYC)."]}}